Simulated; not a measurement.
{"formula": "Sr2P2Se6", "space_group": "R-3", "property": "orbital make-up of the electronic states", "method": {"name": "r²SCAN+rVV10, with Löwdin's projections of the states", "program": "our DFT code", "known_error": "In our tests on 61 crystals, our DFT code and VASP agreed within 0.05 eV on a centre and 1 point on a share nine times in ten, but another choice of orbitals often changes a share by 10 to 60% of itself, and typically moves a centre by 0.1 eV, or by 0.3 for an early metal's d and 0.7 for a metal's p."}, "notes": ["Our DFT code projects the states on free atoms' orbitals, made orthogonal by Löwdin's method, and our own script averages over energy, so counts and shares are approximate.", "A shell's centre is the mean energy of the middle 80% of its filled states, over all its element's atoms, and its marks are the means around their 10% and 90% points. Its count includes its share of the bonds, so a formally empty shell has one too.", "Energies are from the valence-band top, and states are counted down to −17 eV. A shell may have gaps between its marks, so its centre is a mean and needn't be a level. Weight in a distant band can pull a mark far out, and the centre too.", "The shares of the highest filled and the lowest empty state are means over any states that are degenerate with them. Those within 0.3 eV can differ, since a flatter band nearby can outweigh that state.", "The rest of the states lies in shells that aren't named, such as most elements' outer s, or in no orbital, as between the atoms. At the lowest empty state it is so large that the named shells are a poor description. Most metals' empty p shells aren't projected on, so their neighbours' counts and shares take in part of that weight.", "The empty d shell of Sr is projected on for the shares, and not for the counts.", "The d shell of Sr is wide enough to take in part of the neighbours' states, so its weight in the filled states can be too high.", "These states are calculated without spin–orbit coupling, which would split Se 4p.", "The remaining notes are on the crystal's structure and ground state.", "The gap in r²SCAN+rVV10 is typically 20 to 30% too narrow, by our tests."], "values": {"filled_shells": {"P 3p": {"electrons_per_atom": 3.0, "centre_eV": null, "lower_mark_eV": null, "upper_mark_eV": -2.5}, "Se 4p": {"electrons_per_atom": 4.7, "centre_eV": -1.86, "lower_mark_eV": -5.1, "upper_mark_eV": -0.4}}, "shares_within_0.3_eV_of_the_valence_band_top_percent": {"Se 4p": 92, "Sr 4d": 4, "P 3p": 1, "the rest": 3}, "shares_within_0.3_eV_of_the_conduction_band_bottom_percent": {"Se 4p": 49, "Sr 4d": 8, "P 3p": 6, "the rest": 37}, "shares_of_the_highest_filled_state_percent": {"Se 4p": 94, "Sr 4d": 3, "the rest": 2}, "shares_of_the_lowest_empty_state_percent": {"Se 4p": 54, "Sr 4d": 4, "P 3p": 1, "the rest": 42}}, "structure": {"cell": {"a": 6.963, "c": 20.045}, "sites": [["Sr", "6c", 0, 0, 0.2091], ["P", "6c", 0, 0, 0.4446], ["Se", "18f", 0.0063, 0.4334, 0.7478]], "relaxed_in": "r²SCAN+rVV10", "starting_structure": "a guess, made by putting other elements into another crystal's structure, and relaxing or resizing it with learned potentials"}, "ground_state": {"method": "r²SCAN+rVV10", "program": "our DFT code", "energy_above_hull_meV_per_atom": 88, "magnetic_order": "none"}, "notes_on_the_results": {"notes": ["Part of P 3p lies far down, among the s bands, which pull its lower mark down to −12.6 eV, and can pull its centre too, which comes out at −6.23 eV, so neither is given as a value.", "The remaining notes are on the crystal's structure and ground state.", "The crystal lies 88 meV per atom above another structure of this formula, a measured one (COD 1536185) in space group P2_1/c."]}, "run_times": {"this_property": ["Our DFT code, r²SCAN+rVV10 single point with density of states, 2 runs (10 atoms, 5×5×5 k-mesh, 10×10×10 k-mesh for the density of states): 25 to 26 s each on 16 vCPUs (AMD EPYC).", "Of these, the runs added for the analysis of the shells (methods run: r²SCAN+rVV10) used 6.7 vCPU-minutes.", "Of these, the runs added for the analysis of the band edges (methods run: r²SCAN+rVV10) used 6.9 vCPU-minutes.", "A calculation may also rest on runs that weren't added for it."]}}